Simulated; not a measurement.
{"formula": "Er3Ga5", "space_group": "Pnma", "property": "electric field gradients and quadrupole couplings", "method": {"name": "r²SCAN", "program": "our DFT code", "known_error": "In our tests on 74 crystals, 83 quadrupole couplings of various elements lay typically 10% from the measured ones, and within 25% four times in five, though small ones can be far off."}, "notes": ["The gradients are for atoms at rest. Vzz is the tensor's principal value of largest size. A coupling is the size of eQVzz/h, for the isotope's tabulated quadrupole moment Q (Stone, IAEA, INDC(NDS)-0833, 2021). A site's number counts its element's sites in the structure's order.", "In our tests on five metals of lanthanides with 4f in the core, each relaxed in both codes, our DFT code's and VASP's gradients at atoms other than the lanthanide and Pt differed by up to a quarter, and small ones and their asymmetries by more.", "Any hyperfine field from the 4f moments of Er is left out.", "The remaining notes are on the crystal's structure and ground state.", "Er is calculated as trivalent, with its 4f electrons held in the core, so their moment and levels are left out. Its PAW file is pslibrary's, regenerated with an added f projector that was set by agreement with VASP."], "structure": {"cell": {"a": 11.28, "b": 9.525, "c": 6.045}, "sites": [["Er", "4c", 0.0767, 0.25, 0.1506], ["Er", "8d", 0.1485, 0.5115, 0.6101], ["Ga", "4c", 0.0058, 0.25, 0.6272], ["Ga", "4c", 0.2519, 0.25, 0.8209], ["Ga", "4c", 0.3013, 0.25, 0.4009], ["Ga", "8d", 0.0898, 0.5538, 0.1273]], "relaxed_in": "r²SCAN", "starting_structure": "a calculated one from the Materials Project"}, "values": {"sites": {"Er1": {"Vzz_1e21_V_per_m2": null}, "Er2": {"Vzz_1e21_V_per_m2": null}, "Ga1": {"Vzz_1e21_V_per_m2": 7.78, "asymmetry": 0.43, "Vzz_axis": "along a (towards a neighbouring Ga)", "isotope": "69Ga", "quadrupole_coupling_size_MHz": 32.2, "highest_NQR_line_MHz": 16.6}, "Ga2": {"Vzz_1e21_V_per_m2": 5.18, "asymmetry": 0.72, "Vzz_axis": "at 82° to its shortest bond (to Ga)", "isotope": "69Ga", "quadrupole_coupling_size_MHz": 21.4, "highest_NQR_line_MHz": 11.6}, "Ga3": {"Vzz_1e21_V_per_m2": 1.64, "asymmetry": 0.08, "Vzz_axis": "at 37° to its shortest bond (to Ga)", "isotope": "69Ga", "quadrupole_coupling_size_MHz": 6.79, "highest_NQR_line_MHz": 3.4}, "Ga4": {"Vzz_1e21_V_per_m2": 4.06, "asymmetry": 0.71, "Vzz_axis": "towards a neighbouring Ga", "isotope": "69Ga", "quadrupole_coupling_size_MHz": 16.8, "highest_NQR_line_MHz": 9.08}}}, "ground_state": {"method": "r²SCAN", "program": "our DFT code", "energy_above_hull_meV_per_atom": 7, "magnetic_order_without_4f_moments": "none"}, "notes_on_the_results": {"notes": ["In 10²¹ V/m², Vzz comes out as +3.9 (asymmetry 0.36) at Er1 and −3.84 (asymmetry 0.79) at Er2. That isn't given as a value, since the 4f electrons are frozen as a round shell, which leaves out their own gradient.", "By Löwdin's projections, Ga1's p orbital along the axis of Vzz holds 0.62 electrons, and the two across it 0.82 each on average; Ga2's p orbital along the axis of Vzz holds 0.64 electrons, and the two across it 0.76 each on average; Ga4's p orbital along the axis of Vzz holds 0.68 electrons, and the two across it 0.80 each on average. These counts move charge from anions to cations, so they compare only between sites with like neighbours, and to about 0.03 electron. In our tests an imbalance of under 0.2 electron followed the gradient poorly.", "The remaining notes are on the crystal's structure and ground state.", "An estimate puts this formula's other structure higher. It rests on a stored DFT result in VASP's r²SCAN, shifted by a fit to the scale of our DFT code's r²SCAN. Only the shift depends on a structure that a learned potential relaxed."]}, "run_times": {"this_property": ["Our DFT code, r²SCAN single point with electric field gradients, 2 runs (32 atoms): 52 s (90 k-points) and 88 s (168 k-points) on 16 vCPUs (Intel Xeon).", "Our DFT code, r²SCAN single point (32 atoms, 144 k-points): 2.3 min on 16 vCPUs (Intel Xeon).", "Together these used 74 vCPU-minutes."]}}